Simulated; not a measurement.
{"formula": "In3AsSe2S", "space_group": "Pmn2_1", "property": "Pockels effect", "method": {"name": "r²SCAN perturbation theory for χ⁽²⁾, the Raman tensors and the Born charges, and r²SCAN+rVV10 finite displacements for the vibrations at Γ, in a clamped cell at 0 K and at low optical frequency", "program": "The DFT code, with our own scripts for combining those by Veithen, Gonze and Ghosez's formula", "known_error": "The error of these figures isn't known, since our tests against measurement counted no such run."}, "caution": "Some of these results are doubtful; see the notes after them.", "structure": {"cell": {"a": 4.116, "b": 16.499, "c": 5.856}, "sites": [["In", "2a", 0, 0.0679, 0], ["In", "2a", 0, 0.5658, 0.0231], ["In", "2a", 0, 0.8007, 0.0222], ["As", "2a", 0, 0.9323, 0.7688], ["Se", "2a", 0, 0.4264, 0.8072], ["Se", "2a", 0, 0.6832, 0.7476], ["S", "2a", 0, 0.1975, 0.7792]], "relaxed_in": "r²SCAN+rVV10", "starting_structure": "a calculated one, made by putting other elements into a structure from the Materials Project or the Crystallography Open Database and relaxing it with the learned potential PET-OMat"}, "values": {"largest_r_pm_per_V": null, "largest_n3r_pm_per_V": null, "largest_n3r_over_the_permittivity_along_the_field_pm_per_V": null}, "ground_state": {"method": "r²SCAN+rVV10", "program": "dft", "energy_above_hull_meV_per_atom": 36, "magnetic_order": "none"}, "notes_on_the_results": {"notes": ["This run failed a check, so its figures are only in these notes, as calculated, and aren't given as values. In r²SCAN+rVV10 the least direct gap is only 0.50 eV, under our limit of 0.7 eV, below which a response of third order depends strongly on the gap, and may not be converged.", "The electrons' response keeps r²SCAN's own gap, which is about 0.5 eV on its k-mesh, though a mesh can miss the band edges. The cell is clamped, as above its acoustic resonances, so the part that a piezoelectric strain adds is left out.", "r in pm/V, with its electrons' and its ions' parts in brackets, and x, y and z along a, b and c: r₅₁ = −8.28 (−4.11, −4.17), r₁₃ = −4.27 (−3.91, −0.37), r₄₂ = +2.94 (+3.17, −0.23), r₂₃ = +2.78 (+3.14, −0.36), r₃₃ = −1.37 (−1.26, −0.11), and symmetry gives the rest.", "The largest coefficient for any polarisation of the light and direction of the field is 8.76 pm/V, for light polarised at θ = 47° from z and φ = 0° from x, and a field at θ = 71° from z and φ = 0° from x. The clamped permittivity along that field is 15.7.", "Of that coefficient, taken as positive, the electrons give +4.75 pm/V and the ions +4.01. The ions' largest part comes from the vibration at 30 cm⁻¹ (+4.74 pm/V, with its kinetic energy 86% on Se and 14% on In). An assumed error of 0.06 eV/Å² in the force constants could change the largest r by about 1.08 pm/V.", "The electrons' refractive index n at low frequency is 2.783 for light polarised along a, 2.727 along b and 2.712 along c. A field E changes the refractive index n by −n³rE/2.", "The product n³r reaches 182 pm/V, for about the same light and field as r.", "The ratio of n³r to the clamped permittivity along the field reaches 12.4 pm/V, for light polarised at θ = 51° from z and φ = 0° from x, and a field at θ = 44° from z and φ = 0° from x. There n is 2.755, the clamped permittivity is 13.2, and r is 7.85 pm/V, of which the electrons give +4.85 pm/V and the ions +3.00. The ions' largest part comes from the vibration at 30 cm⁻¹ (+3.39 pm/V, with its kinetic energy 86% on Se and 14% on In). An assumed error of 0.06 eV/Å² in the force constants could change the r in the largest n³r over the permittivity by about 0.79 pm/V.", "The remaining notes are on the crystal's structure and ground state.", "In r²SCAN+rVV10, a gap as narrow as this crystal's is often half the real one, or less."]}, "run_times": {"this_property": ["r²SCAN DFPT Raman tensors and χ⁽²⁾ with their ground state (14 atoms, 48 k-points, 312-point k-mesh for the density and further k-points of its own for the field's response): 34 min on 16 vCPUs (Intel Xeon).", "r²SCAN+rVV10 finite-difference Γ-point phonons with their ground state, 2 runs (14 atoms): 4.8 min (112 k-points) and 14 min (420 k-points) on 16 vCPUs (AMD EPYC).", "r²SCAN DFPT permittivity and Born charges with their ground state (14 atoms, 112 k-points, further k-points of its own for the field's response): 88 s on 16 vCPUs (AMD EPYC).", "Together these used 15 vCPU-hours."]}}